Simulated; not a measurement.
{"formula": "Y2RhSi3", "space_group": "P6/mmm", "property": "optical response and colour of a metal", "method": {"name": "r²SCAN", "program": "dft", "known_error": "In our tests on 21 metals, its reflectance near 633 nm missed the measured one by 4 percentage points in the median, but by 19 to 28 in copper, TiN and AuAl₂, and in an earlier test by 38 in VN."}, "notes": ["The spectrum is that of independent particles, without local fields or spin–orbit coupling. The free electrons' damping isn't calculated, but taken as 0.1 eV. The transitions between bands are smeared by 0.1 eV, and their lifetimes, which would smooth peaks and dips, are left out.", "A reflectance is a flat surface's at normal incidence, and the colour is that of its mirror reflection in daylight. They and ε are means over polarisations. The film is free-standing and has that mean ε, and the sunlight is AM1.5G. The sphere is far smaller than the wavelength, and a value for a range is a mean over photon energy. The dip is the lowest clear local minimum from 390 to 750 nm, and its place is only rough.", "The lowest plasmon is taken as the first energy at which ε₁ rises through zero with an ε₂ under 2, or under 5 if that zero is sharp. The strongest peak of energy loss can lie far higher. Over 8 eV ε₁ often grazes zero, so the plasmon can be many eV wide, and another zero could have counted. Its energy hasn't been tested against measurement."], "values": {"unscreened_plasma_energy_of_free_electrons_eV": 3.56, "least_unscreened_plasma_energy_over_polarisations_eV": 3.33, "polarisation_of_plasmon_and_onset": "along c", "lowest_plasmon_eV": 16.64, "interband_onset_eV": null, "reflectance_percent": {"450 nm": 41, "550 nm": 49, "633 nm": 51, "650 nm": 51}, "permittivity_at_633_nm": {"ε1": 3.0, "ε2": 23}, "dip_in_reflectance": {"wavelength_nm": 390, "reflectance_percent": 41}, "interband_ε2": {"0.5 eV": 29, "0.75 eV": 19, "1 eV": 19, "1.25 eV": 19, "1.5 eV": 16, "2 eV": 22, "3 eV": 13, "5 eV": 8.8}, "colour_CIELAB": {"L*": 75, "a*": 0, "b*": 7, "C*": 7}, "sunlight_absorbed_by_an_opaque_piece_percent": 49, "daylight_through_a_10_nm_film_percent": 26, "width_of_hyperbolic_range_eV": 0.0, "absorption_of_a_small_sphere_in_water_um2_per_um3": {"400 to 700 nm": 15, "700 to 1350 nm": 6.4}, "mean_interband_ε2_from_800_to_2500_nm": 19}, "structure": {"cell": {"a": 8.129, "c": 4.022}, "sites": [["Y", "1a", 0, 0, 0], ["Y", "3f", 0.5, 0, 0], ["Rh", "2d", "1/3", "2/3", 0.5], ["Si", "6m", 0.1671, 0.3342, 0.5]], "relaxed_in": "r²SCAN", "starting_structure": "a guess, made by putting other elements into another crystal's structure, and relaxing or resizing it with learned potentials"}, "ground_state": {"method": "r²SCAN", "program": "dft", "energy_above_hull_meV_per_atom": 0, "magnetic_order": "none"}, "notes_on_the_results": {"notes": ["The free electrons' plasma energy is 3.56 eV (3.3 across c and 4.0 along c). The plasmon is given for light polarised along c, where the crystal conducts best. That polarisation's ε₁ first rises through zero at 1.35 eV, but with an ε₂ of 13 that is too damped to count as a plasmon. The lowest zero that is sharp, or has little loss, is the plasmon at 16.64 eV.", "Up to 8 eV, the mean ε₂ of the transitions between bands has a local peak of 23 at 1.9 eV. For light polarised along c, the ε₂ of the transitions between bands is already over 1 at 0.3 eV, the lowest energy that is looked at, so no onset is given. A clear window, in which it stays under 1 just above the plasmon, is looked for only where the plasmon lies under 5 eV.", "At 633 nm, by axis, ε is 3.2 + 30i across c and 2.7 + 9.7i along c. Depending on the polarisation, it reflects 58% across c and 37% along c, a contrast of 21 points.", "The absorption of a small sphere of it in water has no strong, clear peak between 0.5 and 5 eV, but rises to 51 μm² per μm³ by 5 eV. The sphere's plasmon needs ε₁ near −3.5 and a small ε₂.", "From 3.75 eV to 6.06 eV, ε₁ is negative for one polarisation and positive for another, and that is the widest of several such stretches. But to count as hyperbolic it has to be larger in size than ε₂ in both, and no such range is 0.05 eV wide. Within that stretch it comes nearest at 5.38 eV, where ε is −1.7 + 9.5i across c and 1.5 + 8.5i along c."]}, "run_times": {"this_property": ["r²SCAN single point with independent-particle optics (12 atoms, 297 k-points, 150 bands, k·p interpolation between the k-points): 58 s on 4 vCPUs (AMD EPYC)."]}}